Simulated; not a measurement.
{"material": "amorphous As₂₄Sb₇Se₆₉", "nominal_atomic_percent": {"As": 24.0, "Sb": 7.0, "Se": 69.0}, "how_its_cells_were_made": "A learned potential (a NEP) cooled 6 melts of about 100 atoms (starting temperature 1200 K) at 0.7 K/ps, under 0.3 GPa, and another, PET-MAD, annealed them. VASP, in r²SCAN+rVV10 without spin, then relaxed each glass's atoms and volume at 0 K. The melts were cooled under a load, which was chosen to bring six trial glasses near their measured densities. So fast a quench leaves more disorder than a real glass has, and the composition may really crystallise or unmix.", "cell": "Number 4 of 6. One cell's values scatter about the glass's.", "atoms_in_the_cell": {"As": 25, "Sb": 7, "Se": 71}, "structure": {"method": "A learned potential's quench, last relaxed in r²SCAN+rVV10 by our DFT code.", "cubic_cell_side_angstrom": 14.519, "positions_angstrom": {"As": [[7.14, 2.43, 10.88], [4.25, 3.25, 3.45], [2.39, 4.45, 2.29], [2.08, 0.4, 9.66], [14.23, 12.27, 10.12], [10.7, 8.61, 12.14], [5.39, 9.11, 11.55], [0.45, 4.18, 12.54], [9.77, 9.03, 3.34], [7.67, 14.42, 8.62], [12.14, 0.22, 5.95], [11.34, 11.21, 6.17], [2.44, 4.58, 9.56], [12.3, 6.16, 14.39], [13.25, 1.3, 11.74], [7.38, 5.09, 2.83], [4.57, 8.66, 5.52], [7.39, 11.3, 5.08], [13.76, 5.34, 8.46], [12.57, 5.71, 4.9], [10.32, 3.65, 6.92], [3.93, 2.74, 7.42], [9.43, 4.22, 12.66], [8.8, 10.84, 8.25], [1.72, 0.15, 0.48]], "Sb": [[9.27, 7.09, 8.18], [2.61, 8.37, 9.26], [1.94, 10.62, 12.41], [12.81, 0.37, 2.05], [4.73, 7.0, 0.88], [0.2, 12.15, 4.66], [1.44, 11.35, 1.41]], "Se": [[4.23, 9.6, 1.09], [6.21, 3.08, 5.99], [1.47, 5.42, 7.52], [11.07, 9.46, 1.29], [4.49, 10.12, 9.56], [4.45, 5.92, 9.18], [10.16, 5.34, 5.17], [13.63, 11.33, 6.9], [1.77, 12.72, 8.84], [9.92, 11.91, 13.38], [7.17, 13.73, 5.14], [9.23, 3.57, 10.32], [12.78, 7.39, 12.39], [3.81, 1.38, 0.07], [12.76, 3.71, 11.81], [1.14, 9.96, 3.55], [0.58, 1.75, 8.24], [10.92, 0.68, 11.73], [0.16, 5.54, 14.49], [3.51, 13.2, 3.64], [13.79, 0.99, 4.41], [10.21, 12.07, 9.74], [10.04, 1.54, 5.78], [4.27, 0.67, 8.67], [13.06, 3.92, 6.47], [6.22, 10.5, 0.23], [0.79, 4.05, 4.01], [0.93, 5.95, 10.92], [8.69, 0.65, 1.92], [6.76, 12.24, 8.43], [11.12, 13.07, 4.56], [8.32, 6.38, 12.4], [0.38, 9.83, 10.46], [8.73, 11.17, 3.03], [11.79, 9.41, 4.68], [3.06, 6.7, 2.86], [6.68, 0.17, 3.06], [5.27, 10.63, 4.19], [0.25, 13.03, 12.25], [3.25, 8.2, 12.23], [12.64, 7.74, 1.74], [4.17, 1.86, 12.31], [5.47, 5.38, 11.38], [8.03, 7.9, 6.01], [5.0, 4.97, 4.99], [0.01, 1.84, 0.68], [2.54, 2.1, 5.75], [9.66, 2.66, 2.74], [10.03, 13.88, 8.26], [13.2, 4.48, 2.91], [7.66, 0.07, 11.01], [10.78, 14.01, 13.79], [2.58, 9.26, 6.71], [2.45, 12.98, 5.73], [6.9, 7.38, 2.28], [11.86, 10.59, 12.89], [0.56, 9.55, 14.31], [13.41, 7.57, 7.6], [6.17, 8.76, 7.32], [5.57, 11.26, 12.63], [7.73, 3.92, 7.55], [13.52, 12.51, 1.44], [7.55, 2.83, 13.23], [3.83, 4.25, 12.54], [9.43, 7.77, 14.07], [5.69, 3.94, 1.53], [2.37, 0.62, 2.77], [8.33, 8.99, 9.75], [11.49, 8.42, 8.67], [9.24, 4.53, 1.33], [13.17, 0.86, 9.34]]}}, "density": {"method": "The volume that VASP's r²SCAN+rVV10 gave after the learned potential's quench.", "known_error": "It was about 4% under the measured density in 32 chalcogenide glasses and films.", "g_per_cm3": 4.52}, "thermal_conductivity": {"method": "Calculated by the harmonic theory of Allen and Feldman, in r²SCAN+rVV10 without spin, by our plane-wave PAW DFT code. That relaxed the cell's atoms again at its volume, to 0.003 eV/Å, and found its force constants by perturbation theory, at 300 eV and Γ. They were interpolated to 4×4×4 wavevectors, with the long-ranged forces of the Born charges. A mode's diffusivity sums its couplings to the others by the heat flux, and we gave that sum's delta function a Gaussian's standard deviation of 0.34 meV, which is four spacings of the lower half of the modes. The modes have Bose–Einstein statistics, and the structure is frozen at every temperature. Anharmonicity, the long free paths of sound waves, any electrons' heat and a film's interfaces are left out.", "known_error": "It usually reads low, and it failed its check on changes. For about 35 chalcogenide glasses and films at room temperature, it gave a median of about 0.75 of the measured value, and 0.6 to 1.15 for eight in ten. Most bulk selenides read about 0.7, as did Ge₂Sb₂Te₅, the best-measured film, while one laboratory's films and two Te-rich glasses mostly read high. It followed the changes among bulk Ge–Ga–Se glasses, but among like tellurides it did worse than assuming none. Other temperatures are unchecked, and many such glasses soften or crystallise below 600 K.", "at_300_k_w_per_m_k": 0.149, "along_x_y_and_z_at_300_k_w_per_m_k": [0.146, 0.155, 0.146], "by_temperature_w_per_m_k": {"100 K": 0.135, "150 K": 0.143, "200 K": 0.146, "250 K": 0.148, "300 K": 0.149, "400 K": 0.15, "500 K": 0.151, "600 K": 0.151}}, "run_times": ["r²SCAN+rVV10 relaxation, perturbation theory with a field and Allen–Feldman sums in our DFT code (103 atoms): 1,628 s on 16 vCPUs (AMD EPYC)."]}